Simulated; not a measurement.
{"formula": "PrHIBr", "space_group": "P-3m1", "property": "band gap", "method": {"name": "HSE06, without phonons or spin–orbit coupling, but for the values that name the coupling", "program": "our DFT code"}, "notes": ["HSE06's band edges were sought on its k-mesh, at points where the ground state's bands lie at or near their edges, and where its own levels pointed to a narrower gap. So a place that symmetry doesn't fix is usually taken from those bands, and is only rough.", "Real 4f levels can lie within the gap, and absorb light below it.", "Coordinates of k are in the reciprocal axes of the conventional cell.", "The remaining notes are on the crystal's structure and ground state.", "Pr is calculated as trivalent, with its 4f electrons held in the core, so their moment and levels are left out. Its PAW file is pslibrary's, regenerated with an added f projector that was set by agreement with VASP.", "The ground state's values with spin–orbit coupling are our DFT code's without it, plus the changes that VASP finds in r²SCAN, since our DFT code can't add it with our PAW files that hold 4f electrons in the core."], "caution": "The crystal's structure or ground state is in some doubt; see the notes after the results.", "structure": {"cell": {"a": 4.088, "c": 14.781}, "sites": [["Pr", "2c", 0, 0, 0.2337], ["H", "2d", "1/3", "2/3", 0.2361], ["I", "2d", "1/3", "2/3", 0.6171], ["Br", "2d", "1/3", "2/3", 0.8962]], "relaxed_in": "r²SCAN+rVV10", "starting_structure": "a calculated one from the Open Quantum Materials Database"}, "values": {"band_gap_eV": 4.04, "gap_type": "indirect", "valence_top_at": "near k = (0.04, 0.01, 0)", "conduction_bottom_at": "near k = (0.1, 0.11, 0.02)", "least_direct_gap_eV": 4.19, "least_direct_gap_at": "near k = (0.1, 0, 0)", "band_gap_with_spin_orbit_eV": 3.86, "least_direct_gap_with_spin_orbit_eV": 4.01}, "ground_state": {"method": "r²SCAN+rVV10", "program": "our DFT code", "energy_above_hull_meV_per_atom": 3, "band_gap_eV": 3.55, "band_gap_with_spin_orbit_eV": 3.37, "magnetic_order_without_4f_moments": "none"}, "notes_on_the_results": {"notes": ["At their nearest, the two edges' k-points lie 0.26 Å⁻¹ apart.", "The gap with spin–orbit coupling is HSE06's, less the 0.18 eV that the coupling takes from the gap in VASP's r²SCAN on this structure. That is only an estimate, and may be too wide, since VASP's band edges weren't searched for. The least direct gap with it is estimated in the same way. The coupling can't be added in our DFT code, since our PAW files with 4f electrons in the core are only scalar-relativistic.", "The remaining notes are on the crystal's structure and ground state.", "The ground state's band edges weren't searched for again with spin–orbit coupling, so its gap with that may be too wide."], "on_the_method": {"known_error": "In our tests on ten ionic halides to which it gave 4 to 6 eV, HSE06 was 1.1 to 2.6 eV narrower than the measured band gap."}}, "run_times": {"this_property": ["Our DFT code, HSE06 single point with band energies (8 atoms, 36 k-points, bands at 4 k-points): 47 s on 16 vCPUs (Intel Xeon)."]}}